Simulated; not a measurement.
{"conductor": "Al3Sc (L12)", "boundary": "Σ11 (332)[1-10] symmetric tilt boundary", "disorientation_deg": 50.5, "series": ["The resistance of grain boundaries in Al3Sc (L12): symmetric tilt about [1-10]", "The resistance of grain boundaries in Al3Sc (L12): the misorientation of the (113) twin, on other planes through [1-10]", "The resistance of the Σ11 (332)[1-10] symmetric tilt boundary in cubic conductors"], "method": "Landauer transmission at zero bias between two semi-infinite perfect crystals, from plane-wave PAW DFT in our DFT code, in r²SCAN, PBEsol and LAK (the meta-GGA of Lebeda, Aschebrock and Kümmel), all on one structure. The junction's potential comes from a slab of 244 atoms, with about 15 Å or more of each crystal, k-points that span 38 Å or more, a Gaussian smearing of 0.1 eV and no search for lower electronic states. The program then solved that slab again with Fermi–Dirac occupations at 300 K, on k-points that it chose for an error of 1% in the resistance (110 inequivalent ones in r²SCAN, where the table of runs counts the first run's). Each crystal's potential comes from a bulk run of its own. The plane waves fade out smoothly around 330 eV in r²SCAN, 300 eV in PBEsol and 570 eV in LAK. The conductance per area, G, is averaged over the electrons' energies at 300 K, with the atoms at rest, and is summed over 304 inequivalent k-points in r²SCAN, which the program refined. With G₁ and G₂ the perfect crystals' ballistic conductances, the specific resistance is 1/G − (1/G₁ + 1/G₂)/2, a formula that takes the arriving electrons' directions to be randomised. 1 fΩ m² is 10⁻¹⁵ Ω m².", "structure_found_by": "The clean boundary is flat, ordered and at 0 K. 3,595 trials on interatomic potentials, ranked by the learned potential PET-MAD, proposed its forms, at the crystal's own composition. r²SCAN relaxed the best in a periodic bicrystal, whose boundaries are about 12 Å apart, and this is the lowest that ended soundly, or the simplest that ties with it. It was then set between two perfect crystals at r²SCAN's lattice, which were held at the offset of that bicrystal's grains, and r²SCAN relaxed the 24 Å between them again, in a slab with about 7 Å or more of each.", "tests": "On 15 ordered grain boundaries in 11 conductors, 25 Å of each crystal in the slab changed the resistance by at most 0.5%. Relaxing a region about 10 Å thicker around each of those boundaries changed its resistance by at most 2%. As a second code, SIESTA with TBtrans repeated 200 of our smaller ordered boundaries in PBEsol, on the same structures and by the same formula. Of those, 95 had a guest, and 183 were drawn at random. It gave no result on 2 more. Our DFT code's whole resistance differed from SIESTA's by a median 1.3%, and by at most 20%.", "lab_check": "We found no usable measurement of the resistance of a boundary or fault in such a compound. On elemental metals' clean boundaries this method missed its lab check, as in earlier studies, since real polycrystals resisted up to several times as much.", "doubts": ["Some of these results are doubtful; see the notes after them."], "results": {"r²SCAN": {"specific_resistance_fOhm_m2": 1.52, "conductance_per_fOhm_m2": 0.3001, "perfect_crystal's_ballistic_conductance_per_fOhm_m2": 0.552, "percent_of_channels_reflected": 45.6, "program's_estimate_of_the_k_sum's_error_in_the_conductance_percent": 0.6}, "PBEsol": {"specific_resistance_fOhm_m2": 1.5, "conductance_per_fOhm_m2": 0.3025, "perfect_crystal's_ballistic_conductance_per_fOhm_m2": 0.553, "percent_of_channels_reflected": 45.3, "program's_estimate_of_the_k_sum's_error_in_the_conductance_percent": 0.6}, "LAK": {"specific_resistance_fOhm_m2": 1.53, "conductance_per_fOhm_m2": 0.2986, "perfect_crystal's_ballistic_conductance_per_fOhm_m2": 0.551, "percent_of_channels_reflected": 45.8, "program's_estimate_of_the_k_sum's_error_in_the_conductance_percent": 0.6}}, "range_across_methods_as_percent_of_their_mean": 2.4, "resistivity_that_one_such_boundary_across_a_line_every_10_nm_would_add_uOhm_cm": {"r²SCAN": 15.2, "PBEsol": 15.0, "LAK": 15.3}, "copper_calculated_likewise": {"boundary": "Σ5 (210)[001] symmetric tilt boundary", "specific_resistance_fOhm_m2": {"r²SCAN": 0.142, "PBEsol": 0.14, "LAK": 0.146}, "this_boundary's_over_that": {"r²SCAN": 11, "PBEsol": 11, "LAK": 10}}, "the_boundary": {"about": "In r²SCAN, for the clean boundary in the periodic bicrystal. A bond joins unlike atoms within 3.61 Å. An atom is disturbed if its neighbours lie, as a root mean square, over a tenth of the shortest bond from their places in either grain. The grains are distorted even in their middles, so the bicrystal's two boundaries interact. ", "lattice_constants_A": [4.087, 4.087, 4.087], "energy_J_m2": 0.91, "excess_volume_A3_per_A2": 0.31, "repeat's_area_A2": 78.3, "the_boundary's_plane_is": "no mirror or glide plane", "disturbed_atoms_per_nm2": 30.6, "net_bonds_missing_per_nm2": 5.1, "shortest_distances_A": {"bicrystal": {"Al–Al": 2.6, "Al–Sc": 2.74, "Sc–Sc": 3.7}, "bulk": {"Al–Al": 2.89, "Al–Sc": 2.89, "Sc–Sc": 4.09}}}, "its_electrons": {"method": "r²SCAN", "percent_reflected_at_0.15_eV_below_the_Fermi_level_at_it_and_0.15_eV_above": [44, 46, 46]}, "structure": {"repeat_in_the_plane_A": [[5.7793, 0.0, 0.0], [0.0, 13.5538, 0.0]], "lower_crystal": {"fills_the_heights_below_A": -0.452, "vectors_A": [[5.7793, 0.0, 0.0], [0.0, 13.5538, 0.0], [-2.8897, 4.9286, 0.8713]], "atoms_A": [["Sc", 5.779, 13.913, 3.687], ["Al", 4.335, 12.681, 5.865], ["Al", 7.224, 12.681, 5.865], ["Al", 5.779, 15.146, 6.301]]}, "atoms_between_A": [["Al", 1.446, 5.289, -0.227], ["Al", 4.333, 5.289, -0.227], ["Al", 2.89, 7.757, 0.214], ["Sc", 0.0, 7.751, 0.211], ["Al", 4.332, 10.211, 0.649], ["Al", 1.447, 10.211, 0.649], ["Al", 0.0, 12.671, 1.074], ["Sc", 2.89, 12.679, 1.08], ["Al", 1.443, 1.597, 1.498], ["Al", 4.336, 1.597, 1.498], ["Al", 2.89, 4.069, 1.946], ["Sc", 0.0, 4.069, 1.946], ["Al", 4.333, 6.53, 2.399], ["Al", 1.446, 6.53, 2.399], ["Al", 0.0, 8.981, 2.845], ["Sc", 2.89, 8.98, 2.846], ["Al", 1.445, 11.439, 3.265], ["Al", 4.335, 11.439, 3.265], ["Al", 2.89, 0.353, 3.667], ["Sc", 0.0, 0.361, 3.669], ["Al", 4.335, 2.845, 4.094], ["Al", 1.445, 2.845, 4.094], ["Al", 0.0, 5.323, 4.578], ["Sc", 2.89, 5.317, 4.592], ["Al", 1.449, 7.762, 5.058], ["Al", 4.331, 7.762, 5.058], ["Al", 2.89, 10.214, 5.466], ["Sc", 0.0, 10.195, 5.484], ["Al", 4.339, 12.656, 5.848], ["Al", 1.441, 12.656, 5.848], ["Al", 0.0, 1.604, 6.237], ["Sc", 2.89, 1.604, 6.219], ["Al", 1.439, 4.09, 6.71], ["Al", 4.341, 4.09, 6.71], ["Al", 2.89, 6.536, 7.309], ["Sc", 0.0, 6.546, 7.265], ["Al", 4.33, 8.989, 7.732], ["Al", 1.45, 8.989, 7.732], ["Al", 0.0, 11.411, 8.101], ["Sc", 2.89, 11.438, 8.107], ["Al", 4.349, 0.33, 8.34], ["Al", 1.431, 0.33, 8.34], ["Sc", 0.0, 2.888, 8.785], ["Al", 2.89, 2.923, 8.797], ["Al", 1.518, 5.257, 9.477], ["Al", 4.261, 5.257, 9.477], ["Al", 0.0, 8.003, 9.952], ["Sc", 2.89, 7.807, 9.991], ["Al", 4.317, 10.277, 10.503], ["Al", 1.462, 10.277, 10.503], ["Al", 2.89, 12.736, 10.645], ["Sc", 0.0, 12.723, 10.638], ["Al", 1.505, 1.552, 10.666], ["Al", 4.274, 1.552, 10.666], ["Sc", 0.0, 5.874, 11.852], ["Al", 2.89, 5.723, 11.901], ["Al", 1.403, 3.449, 12.403], ["Al", 4.377, 3.449, 12.403], ["Al", 0.0, 1.046, 12.849], ["Sc", 2.89, 0.916, 12.928], ["Al", 1.517, 11.904, 13.028], ["Al", 4.262, 11.904, 13.028], ["Sc", 0.0, 9.418, 13.083], ["Al", 2.89, 9.452, 13.173], ["Al", 4.321, 7.069, 13.96], ["Al", 1.459, 7.069, 13.96], ["Al", 0.0, 4.627, 14.521], ["Sc", 2.89, 4.613, 14.541], ["Al", 1.435, 2.161, 14.995], ["Al", 4.344, 2.161, 14.995], ["Sc", 0.0, 13.187, 15.284], ["Al", 2.89, 13.152, 15.342], ["Al", 1.441, 10.688, 15.579], ["Al", 4.339, 10.688, 15.579], ["Al", 0.0, 8.299, 16.083], ["Sc", 2.89, 8.274, 16.132], ["Al", 4.346, 5.848, 16.642], ["Al", 1.433, 5.848, 16.642], ["Al", 2.89, 3.357, 17.125], ["Sc", 0.0, 3.367, 17.12], ["Al", 1.44, 0.863, 17.515], ["Al", 4.34, 0.863, 17.515], ["Al", 0.0, 11.935, 17.875], ["Sc", 2.89, 11.936, 17.879], ["Al", 4.34, 9.501, 18.308], ["Al", 1.44, 9.501, 18.308], ["Al", 2.89, 7.057, 18.793], ["Sc", 0.0, 7.057, 18.806], ["Al", 1.448, 4.587, 19.267], ["Al", 4.331, 4.587, 19.267], ["Al", 0.0, 2.101, 19.694], ["Sc", 2.89, 2.102, 19.697], ["Al", 4.335, 13.185, 20.096], ["Al", 1.444, 13.185, 20.096], ["Al", 2.89, 10.733, 20.522], ["Sc", 0.0, 10.725, 20.508], ["Al", 1.445, 8.277, 20.974], ["Al", 4.334, 8.277, 20.974], ["Al", 0.0, 5.813, 21.425], ["Sc", 2.89, 5.814, 21.42], ["Al", 4.333, 3.338, 21.865], ["Al", 1.447, 3.338, 21.865], ["Al", 2.89, 0.865, 22.289], ["Sc", 0.0, 0.868, 22.287], ["Al", 1.447, 11.96, 22.711], ["Al", 4.333, 11.96, 22.711], ["Al", 0.0, 9.498, 23.153], ["Sc", 2.89, 9.501, 23.153]], "upper_crystal": {"fills_the_heights_above_A": 23.383, "vectors_A": [[-5.7793, 0.0, 0.0], [0.0, -13.5538, 0.0], [2.8897, -4.9286, 0.8713]], "atoms_A": [["Sc", 0.0, -0.36, 15.324], ["Al", 1.445, 0.873, 17.502], ["Al", -1.445, 0.873, 17.502], ["Al", 0.0, -1.592, 17.937]]}}, "notes_on_the_results": {"doubts": ["Few or none of the search's random starts led straight to this form, so a lower one may well exist.", "The bicrystal in which it was searched was distorted even in its grains' middles, so thicker grains may have another form."]}, "run_times": ["r²SCAN relaxation between two leads, in our DFT code (172 atoms): 11 s on one H200.", "r²SCAN transmission in our DFT code (244 atoms): 238 s on one H200.", "PBEsol transmission in our DFT code (244 atoms): 212 s on one H200.", "LAK transmission in our DFT code (244 atoms): 530 s on one H200."]}